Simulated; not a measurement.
{"material": "amorphous Al₈₁Ta₇Hf₆La₆ oxide", "nominal_atomic_percent": {"Al": 31.15, "Hf": 2.31, "La": 2.31, "O": 61.54, "Ta": 2.69}, "how_its_cells_were_made": "The learned potential PET-MAD-S 1.6 cooled 6 melts of about 100 atoms (starting temperature 3000 to 3500 K) at 66 to 77 K/ps, with its pressure corrected to DFT's, to 45% of their starting temperature, and then to 300 K in a few ps. VASP, in r²SCAN+rVV10 without spin, then relaxed each glass's atoms and volume at 0 K. Springs kept the hot anions from pairing. So fast a quench leaves more disorder than a real glass has, and the composition may really crystallise or unmix.", "cell": "Number 6 of 6. One cell's values scatter about the glass's.", "atoms_in_the_cell": {"Al": 31, "Hf": 3, "La": 3, "O": 62, "Ta": 2}, "structure": {"method": "A learned potential's quench, last relaxed in r²SCAN+rVV10 by our DFT code.", "cubic_cell_side_angstrom": 10.488, "positions_angstrom": {"Al": [[8.35, 0.92, 5.35], [9.3, 10.39, 8.3], [6.24, 9.66, 3.84], [9.86, 7.7, 3.37], [4.24, 0.19, 6.13], [0.28, 2.61, 6.45], [4.33, 4.73, 10.17], [6.85, 7.05, 4.04], [8.53, 5.1, 2.6], [10.4, 2.88, 1.93], [6.98, 8.63, 9.46], [1.89, 5.4, 8.5], [9.8, 3.89, 9.19], [7.25, 5.3, 10.22], [6.01, 0.61, 1.01], [9.09, 5.45, 6.99], [3.64, 9.16, 2.18], [1.7, 0.2, 7.62], [5.89, 3.71, 1.6], [8.86, 10.47, 2.34], [5.83, 5.54, 7.3], [7.71, 8.56, 6.62], [2.77, 2.7, 1.74], [2.14, 2.59, 9.28], [1.5, 10.45, 0.15], [8.98, 1.37, 10.39], [4.42, 10.3, 9.33], [5.75, 7.3, 1.17], [4.78, 8.28, 7.44], [4.83, 1.55, 3.45], [2.98, 7.7, 10.12]], "Hf": [[3.73, 7.1, 5.0], [0.38, 7.76, 6.54], [0.9, 4.96, 3.97]], "La": [[9.88, 7.41, 10.41], [1.36, 0.11, 3.99], [5.93, 2.45, 8.48]], "O": [[8.87, 7.29, 6.9], [3.18, 8.46, 3.67], [8.62, 9.02, 9.18], [10.03, 1.34, 5.5], [7.85, 0.55, 1.0], [1.07, 4.09, 9.37], [4.06, 7.88, 1.03], [4.49, 8.88, 5.87], [7.4, 2.46, 5.42], [1.47, 8.52, 10.33], [0.3, 9.62, 7.57], [2.59, 4.62, 7.11], [6.83, 3.5, 0.08], [8.25, 10.22, 6.71], [5.62, 5.96, 4.56], [10.43, 8.65, 4.72], [5.94, 2.02, 2.18], [6.49, 8.17, 7.84], [9.65, 3.92, 3.2], [5.21, 4.07, 6.52], [5.11, 10.23, 2.41], [7.85, 0.09, 3.8], [8.45, 6.55, 3.63], [2.44, 10.4, 6.09], [10.34, 0.29, 10.0], [5.37, 0.48, 4.76], [1.2, 1.9, 7.82], [3.07, 5.98, 9.73], [6.24, 8.03, 2.71], [9.63, 2.96, 0.28], [7.05, 7.21, 10.42], [8.62, 5.54, 0.97], [3.77, 1.97, 6.36], [9.75, 3.74, 7.35], [1.43, 3.67, 2.32], [9.45, 8.84, 2.09], [1.43, 3.17, 5.21], [5.86, 9.57, 10.37], [4.85, 3.22, 4.28], [0.62, 6.59, 8.31], [3.12, 1.67, 3.14], [2.62, 0.27, 9.15], [6.99, 4.3, 3.03], [5.81, 5.15, 8.98], [0.48, 6.49, 2.78], [2.26, 10.08, 1.71], [8.66, 5.26, 8.93], [3.72, 3.38, 9.14], [1.88, 1.89, 0.42], [4.97, 1.27, 10.23], [8.37, 1.42, 8.76], [10.16, 1.18, 2.39], [6.96, 8.46, 5.05], [2.18, 7.32, 6.11], [4.57, 6.62, 6.94], [10.38, 5.7, 5.62], [5.07, 0.13, 7.73], [5.63, 5.53, 0.99], [4.09, 3.72, 1.23], [2.91, 5.21, 4.43], [7.38, 5.15, 6.38], [3.9, 8.57, 8.91]], "Ta": [[3.28, 3.63, 5.73], [6.47, 4.0, 4.92]]}}, "density": {"method": "The volume that VASP's r²SCAN+rVV10 gave after the learned potential's quench.", "known_error": "It was 4% from the measured density (root mean square) in 45 oxide glasses and dense films.", "g_per_cm3": 4.52}, "thermal_conductivity": {"method": "Calculated by the harmonic theory of Allen and Feldman, in r²SCAN+rVV10 without spin, by our plane-wave PAW DFT code. That relaxed the cell's atoms again at its volume, to 0.003 eV/Å, and found its force constants by perturbation theory, at 500 eV and Γ. They were interpolated to 4×4×4 wavevectors, with the long-ranged forces of the Born charges. A mode's diffusivity sums its couplings to the others by the heat flux, and we gave that sum's delta function a Gaussian's standard deviation of 1.4 meV, which is four spacings of the lower half of the modes. The modes have Bose–Einstein statistics, and the structure is frozen at every temperature. Anharmonicity, the long free paths of sound waves, any electrons' heat and a film's interfaces are left out.", "known_error": "It usually reads low, and it failed its check on films. For about 55 bulk oxide glasses at room temperature, it gave a median 0.8 of the measured value, and 0.65 to 1.1 for eight in ten. About a quarter of those were measured as diffusivities, which we multiplied by our own heat capacities. For 19 oxide and nitride films the median was 0.8 too, but that range was 0.5 to 1.6, and it predicted the changes between one laboratory's films no better than assuming none. In–Zn and In–Ga–Zn oxides read 0.45 to 0.75, and no oxide of Hf or Zr could be checked. Other temperatures are nearly unchecked, and the cold values can be much lower still, as Si₃N₄'s was at 100 K.", "at_300_k_w_per_m_k": 1.13, "along_x_y_and_z_at_300_k_w_per_m_k": [1.09, 1.2, 1.09], "by_temperature_w_per_m_k": {"100 K": 0.446, "150 K": 0.694, "200 K": 0.884, "250 K": 1.03, "300 K": 1.13, "400 K": 1.26, "500 K": 1.34, "600 K": 1.39}}, "dielectric_response": {"method": "Perturbation theory in r²SCAN+rVV10 by our DFT code, on a shifted 2×2×2 mesh, with the ions' part from the harmonic modes at Γ. One soft mode can dominate that part in a cell.", "known_error": "These weren't themselves checked against measurements. In 356 oxide cells both constants were a median 2% above those of a method in VASP, whose static constant erred by about 25% against measured oxides. That one was 1.6 to 1.8 times too high for five of nine films with much La or Zr, and only 0.4 to 0.6 of the four highest measured constants, those of Nb₂O₅, SrTa₂O₆, LaLuO₃ and a bismuth borate.", "electronic_dielectric_constant": 3.21, "static_dielectric_constant": 13.2, "mean_born_charges_e": {"Al": 2.83, "Hf": 4.7, "La": 4.06, "O": -2.01, "Ta": 5.25}}, "run_times": ["r²SCAN+rVV10 relaxation, perturbation theory with a field and Allen–Feldman sums in our DFT code (101 atoms): 424 s on 16 vCPUs (AMD EPYC)."]}